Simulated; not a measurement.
{"step": "IrF6* + B* → IrF5* + BF*", "face": "Ir(100)", "about": "Part of a network of reactions for the thermal atomic layer deposition of Ir on itself. The slab was cut from the crystal at rev-vdW-DF2's lattice (a = 3.859 Å), and is 7.7 Å thick, with its lowest 60% of atoms held. In rev-vdW-DF2 its surface energy is 22% above that of the lowest face that was tried, (111). In rev-vdW-DF2's tests of this slab with Cl, CO and an adatom, a finer k-mesh than the energies' moved an energy of adsorption by up to 0.009 eV (0.5%), a wider cell (where the site was the same) by 0.02 eV (0.9%), and more held layers by 0.06 eV (3.3%), where the percentages are of those energies' mean size. This face is as it was cut. A real clean Ir(100) takes on a denser, nearly hexagonal top layer, which many adsorbates undo, and which wasn't calculated.", "method": "Plane-wave PAW DFT in our DFT code. rev-vdW-DF2 made the structures and vibrations, from starts that learned potentials proposed, and r²SCAN+rVV10, optB88-vdW and RPBE are single points on those structures. optB88-vdW is close kin to rev-vdW-DF2, so their agreement shows little, and RPBE has no dispersion, so it binds large fragments too weakly. A star marks what is adsorbed. Each fragment is alone in its cell on a clean face, where a film that grows is crowded and rough. Energies are electronic, with no zero-point energy unless they say so. The slab is Ir80, with its lowest 48 atoms held, in a cell of 1.19 nm² by 25 Å, with a dipole correction. Its k-mesh is 2×2 shifted for structures and 3×3 shifted for energies, which are extrapolated from a Gaussian smearing of 0.2 eV. Each energy had a search for lower electronic states. rev-vdW-DF2's also tested for a magnet, and the other methods have spin only where it found one. Wavenumbers are with the slab held still, so by the reduced mass the stretch of a bond to one of its atoms is too low, by up to about half where that atom is much the lighter. Reactants and products are each at their lowest found, and apart, from runs that aren't among those timed here. For a metal complex that any cycle doses, a whole silane, H2, O2, O3 and N2O, that is only among the forms in which it lands from the gas. Atoms count as bonded within 1.22 times the sum of their covalent radii plus 0.1 Å, and hollows of different stacking aren't told apart.", "search": "The learned potential PET-MAD began 36 scans and 80 guesses with the bonds half made, and refined the lowest, which it also tried at 24 other places. Another learned potential climbed from 32 copies of the lowest tops. DFT tried 2 of the lowest paths, and a lower one may exist. Moves between sites and conformers are taken to be faster than the step. One calculator jumped between all these structures, which is the likely cause of any warning on its trajectory's energy.", "known_errors": ["Against 15 barriers of small molecules on Ru, Rh, Ir and NiAl, derived from measurements (three are those of functionals that match molecular beams, one of them RPBE), the mean absolute error was 0.41 eV (46% of the mean size) in rev-vdW-DF2, 0.50 (55%) in r²SCAN+rVV10, 0.35 (39%) in optB88-vdW and 0.16 (18%) in RPBE. On average rev-vdW-DF2 put the 7 from the gas 0.56 eV (77%) too low, the 5 splittings on the surface 0.29 eV (31%) too low and the 3 recombinations 0.28 eV (22%) too high. In rev-vdW-DF2, 29 differences between them of over 0.2 eV (0.87 on average) were 58% off, and 86% had the right sign. So rev-vdW-DF2 missed our pass mark (0.2 eV and 25%, with differences under 50% off and 85% right in sign). RPBE met it. Trends between faces are barely tested. No measured case had a halogen, a precursor or a large ligand, or was on Mo or a silicide.", "In all 26 whole reactions that were checked against tabulated enthalpies (of metal halides, carbonyls and RuO₄), all four methods put the way from the gaseous precursor to the film too far uphill, by a mean 1.6 to 1.9 eV a molecule (47% to 57% of the mean size). Their spread doesn't show this error, and how it's shared among the steps is unknown.", "A random 162 steps were searched again on PET-MAD alone, about three times as hard and from another seed. In rev-vdW-DF2 its top was over 0.1 eV lower (about 14% of a typical barrier) in 24, and that much higher in 11. Only 10 of the lower ones were converged saddles that lead to the products, and those were at most 0.5 eV lower.", "As a test of the program alone, VASP made r²SCAN+rVV10 single points on the same structures for 1099 steps of smaller fragments without spin. Its barriers differed from our DFT code's by a mean 0.004 eV (0.6% of their mean size), and by at most 0.03."], "outcome": "The top is a saddle that was converged on DFT's forces, with a negative curvature along its mode. DFT relaxations from its two sides gave the structures before and after it. Those could stop at 0.05 eV/Å, so either may be a shelf and no true minimum.", "top_above_the_reactants_eV": {"r²SCAN+rVV10": 0.72, "RPBE": 0.68}, "reaction_energy_eV": {"rev-vdW-DF2": -2.65, "r²SCAN+rVV10": -2.72, "optB88-vdW": -2.57, "RPBE": -2.57, "range": "0.15 eV, 6% of their mean size (0.15 eV without RPBE)", "signs": "agree"}, "rates": {"about": "By transition-state theory, at kT/h over the highest in free energy of the top and the two sides, with no tunnelling, diffusion or count of equivalent paths. Where two fragments meet, a constant is per site, and is to be multiplied by both coverages. The adsorbate's atoms vibrate harmonically on a rigid slab, with imaginary modes and those under 50 cm⁻¹ raised to that, which understates the entropy of what is loosely bound.", "°C": [200, 300, 400], "forward": {"rev-vdW-DF2_zero_point_change_to_the_top_eV": 0.0, "rev-vdW-DF2_prefactor_over_the_top_at_300_°C_per_s": "1.1e+12", "log10_rate_constant_per_s": {"rev-vdW-DF2": [5.1, 6.3, 7.2], "r²SCAN+rVV10": [4.5, 5.8, 6.7], "optB88-vdW": [5.2, 6.4, 7.2], "RPBE": [4.8, 6.1, 7.0], "range": [0.7, 0.6, 0.5], "range_without_RPBE": [0.7, 0.6, 0.5]}}, "backward": {"rev-vdW-DF2_zero_point_change_to_the_top_eV": 0.0, "rev-vdW-DF2_prefactor_over_the_top_at_300_°C_per_s": "8.0e+11", "log10_rate_constant_per_s": {"rev-vdW-DF2": [-23.2, -17.1, -12.8], "r²SCAN+rVV10": [-24.7, -18.3, -13.8], "optB88-vdW": [-22.3, -16.4, -12.2], "RPBE": [-22.7, -16.7, -12.4], "range": [2.4, 1.9, 1.6], "range_without_RPBE": [2.4, 1.9, 1.6]}}}, "in_rev-vdW-DF2": {"apart": {"IrF6*": "Ir to 1 Ir; F to 1 Ir (×3)", "B*": "B to 5 Ir", "IrF5*": "Ir to 4 Ir; F to 1 Ir (×4)", "BF*": "B to 4 Ir"}, "along_the_path": {"before": {"eV_against_the_top_on_the_structures_mesh": -0.46, "parting_Ir1–F4_Å": 1.88, "forming_F4–B8_Å": 4.47, "bonded": "F to 1 Ir (×3); B to 4 Ir"}, "top": {"eV_against_the_top_on_the_structures_mesh": 0.0, "parting_Ir1–F4_Å": 1.95, "forming_F4–B8_Å": 2.55, "bonded": "Ir to 1 Ir; F to 1 Ir (×3); B to 4 Ir"}, "after": {"eV_against_the_top_on_the_structures_mesh": -2.24, "parting_Ir1–F4_Å": 3.15, "forming_F4–B8_Å": 1.32, "bonded": "Ir to 1 Ir; F to 1 Ir (×2); B to 4 Ir"}}, "at_the_top": {"bonds_to_the_slab_Å": {"Ir1–Ir(s)": [2.83], "F3–Ir(s)": [2.02], "F5–Ir(s)": [2.24], "F7–Ir(s)": [2.02], "B8–Ir(s)": [2.1, 2.12, 2.12, 2.12]}, "own_bonds_Å": {"Ir1–F2": 1.88, "Ir1–F3": 2.1, "Ir1–F4": 1.95, "Ir1–F5": 2.09, "Ir1–F6": 1.88, "Ir1–F7": 2.1}, "bader_charge_e": -1.01, "bader_charges_e": {"Ir1": 1.87, "F2": -0.46, "F3": -0.56, "F4": -0.54, "F5": -0.59, "F6": -0.46, "F7": -0.56, "B8": 0.29}, "work_function_eV": {"clean": 5.81, "with_it": 7.19}, "d_band_centre_of_the_bonded_atoms_when_clean_eV": -2.02, "largest_move_of_a_slab_atom_Å": 0.18, "wavenumbers_cm-1": "28i 45 70 82 103 127 179 190 212 228 246 250 284 312 334 357 364 506 511 514 525 540 600 628", "structure_Å": "Ir1 0.00 0.00 2.78; F2 -0.89 0.96 4.14; F3 1.55 -1.14 1.95; F4 -1.36 -1.36 3.15; F5 1.42 1.42 2.22; F6 0.96 -0.89 4.14; F7 -1.14 1.55 1.95; B8 -2.16 -2.16 0.87; Ir(s) -0.76 -0.76 0.17; Ir(s) 1.96 -0.85 0.00; Ir(s) 1.94 1.94 0.10; Ir(s) -0.85 1.96 0.00; Ir(s) -3.55 -3.55 0.07; Ir(s) -3.55 -0.79 0.06; Ir(s) -0.79 -3.55 0.06"}}, "run_times": ["a search for a fragment's poses with the learned potential PET-MAD (87 atoms): 907 s on 16 vCPUs (AMD EPYC).", "a search for a step's saddles with the learned potential PET-MAD (88 atoms): 3,699 s on 16 vCPUs (AMD EPYC).", "rev-vdW-DF2 search for a saddle and its ends in our DFT code, with the learned potential PET-MAD choosing the steps (88 atoms): 1,326 s on 16 vCPUs (Intel Xeon).", "rev-vdW-DF2 relaxation of a slab in our DFT code (80 atoms): 58 s on 16 vCPUs (Intel Xeon).", "rev-vdW-DF2 single point on a slab in our DFT code, with a search for lower electronic states, 3 runs (80 to 88 atoms): 29 to 651 s each on 16 vCPUs (AMD EPYC, Intel Xeon).", "r²SCAN+rVV10 single point on a slab in our DFT code, with a search for lower electronic states, 2 runs (80 to 88 atoms): 193 to 258 s each on 16 vCPUs (AMD EPYC).", "optB88-vdW single point on a slab in our DFT code, with a search for lower electronic states, 2 runs (80 to 88 atoms): 49 to 203 s each on 16 vCPUs (AMD EPYC, Intel Xeon).", "RPBE single point on a slab in our DFT code, with a search for lower electronic states, 2 runs (80 to 88 atoms): 56 to 107 s each on 16 vCPUs (AMD EPYC, Intel Xeon).", "searches for saddles and their ends with a learned potential, and not DFT (88 atoms): 8 s on one shared H100.", "rev-vdW-DF2 force constants of an adsorbate by finite differences in our DFT code, 2 runs (88 atoms): 996 to 1,065 s each on 16 vCPUs (Intel Xeon)."]}